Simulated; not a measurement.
{"formula": "BaCu2InSe4", "space_group": "I-42m", "property": "optical response and colour of a metal", "method": {"name": "r²SCAN+rVV10", "program": "dft", "known_error": "In our tests on 21 metals, its reflectance near 633 nm missed the measured one by 4 percentage points in the median, but by 19 to 28 in copper, TiN and AuAl₂, and in an earlier test by 38 in VN."}, "notes": ["The spectrum is that of independent particles, without local fields or spin–orbit coupling. The free electrons' damping isn't calculated, but taken as 0.1 eV. The transitions between bands are smeared by 0.1 eV, and their lifetimes, which would smooth peaks and dips, are left out.", "A reflectance is a flat surface's at normal incidence, and the colour is that of its mirror reflection in daylight. They and ε are means over polarisations. The film is free-standing and has that mean ε, and the sunlight is AM1.5G. The sphere is far smaller than the wavelength, and a value for a range is a mean over photon energy.", "r²SCAN+rVV10 puts the filled d bands of Cu too high, so any transitions from them begin too low, in a true metal by some tenths of an eV.", "The lowest plasmon is taken as the first energy at which ε₁ rises through zero with an ε₂ under 2, or under 5 if that zero is sharp. The strongest peak of energy loss can lie far higher."], "values": {"unscreened_plasma_energy_of_free_electrons_eV": 2.05, "least_unscreened_plasma_energy_over_polarisations_eV": 1.12, "polarisation_of_plasmon_and_onset": "across c", "lowest_plasmon_eV": 0.9, "interband_onset_eV": null, "width_of_clear_window_above_plasmon_eV": 0.0, "reflectance_percent": {"450 nm": 31, "550 nm": 26, "633 nm": 28, "650 nm": 27}, "permittivity_at_633_nm": {"ε1": 8.2, "ε2": 4.5}, "interband_ε2": {"0.5 eV": 9.2, "0.75 eV": 2.4, "1 eV": 0.83, "1.25 eV": 0.98, "1.5 eV": 2.6, "2 eV": 4.7, "3 eV": 6.8, "5 eV": 7.6}, "colour_CIELAB": {"L*": 58, "a*": 5, "b*": -6, "C*": 7}, "sunlight_absorbed_by_an_opaque_piece_percent": 73, "daylight_through_a_10_nm_film_percent": 60, "width_of_hyperbolic_range_eV": 0.15, "absorption_of_a_small_sphere_in_water_um2_per_um3": {"400 to 700 nm": 8.5, "700 to 1350 nm": 2.6}, "mean_interband_ε2_from_800_to_2500_nm": 2.3}, "structure": {"cell": {"a": 6.855, "c": 8.478}, "sites": [["Ba", "2a", 0, 0, 0], ["Cu", "4d", 0, 0.5, 0.25], ["In", "2b", 0, 0, 0.5], ["Se", "8i", 0.2111, 0.2111, 0.3115]], "relaxed_in": "r²SCAN+rVV10", "starting_structure": "a calculated one from the Alexandria database"}, "ground_state": {"method": "r²SCAN+rVV10", "program": "dft", "energy_above_hull_meV_per_atom": 84, "magnetic_order": "none"}, "notes_on_the_results": {"notes": ["The free electrons' plasma energy is 2.05 eV (2.4 across c and 1.1 along c). The plasmon is given for light polarised across c, where the crystal conducts best. With the transitions between bands, the lowest plasmon lies at 0.90 eV, where that polarisation's ε₁ rises through zero and ε₂, with the free electrons' part, is 2.3. With such a loss a zero counts only if its width is under a fifth of its energy, and this one's width is 0.18 eV, which depends on the assumed damping. By axis, the lowest plasmons are: 0.90 eV across c and none under 8 eV (a zero at 0.40 eV is too damped) along c.", "Up to 8 eV, the mean ε₂ of the transitions between bands has 5 peaks, of which the lowest in energy and the most prominent are 11 at 0.4 eV, 8.5 at 2.9 eV, 9.0 at 5.2 eV and 7.8 at 6.6 eV. For light polarised across c, the ε₂ of the transitions between bands is already over 1 at 0.3 eV, the lowest energy that is looked at, so no onset is given. It is over 1 at the plasmon, so no clear window, in which it would stay under 1, opens there.", "At 633 nm, depending on the polarisation, it reflects 30% across c and 22% along c, a contrast of 8 points.", "Between 0.5 and 5 eV, a small sphere of it in water absorbs with its most prominent peak at 0.81 eV, where its cross-section for each volume is 16 μm² per μm³ and ε is −2.5 + 3.4i for the polarisation that absorbs most. By 5 eV that cross-section has risen further, to 26. The sphere's plasmon needs ε₁ near −3.5 and a small ε₂.", "From 0.59 eV to 0.74 eV the crystal is hyperbolic: ε₁ is negative for one polarisation and positive for another, and in both larger in size than ε₂. The loss matters least at 0.64 eV, where ε is −9.2 + 7.9i across c and 2.8 + 1.8i along c. Its lower end is set by the positive ε₁, and just beyond it ε is 2.3 + 2.4i along c. Its upper end is set by the negative ε₁, and just beyond it ε is −4.5 + 4.5i across c."]}, "run_times": {"this_property": ["r²SCAN+rVV10 single point with independent-particle optics (8 atoms, 7×7×7 k-mesh, 124 bands, k·p interpolation between the k-points): 95 s on 4 vCPUs (AMD EPYC)."]}}